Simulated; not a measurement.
{"formula": "Bi2MnCl8", "space_group": "C2/m", "property": "relaxed structure and formation energy", "method": {"name": "r²SCAN+U+rVV10 (U = 1.7 eV on Mn)", "program": "dft", "known_error": "On oxides and halides with a U in our tests, it missed measured formation enthalpies by 0.03 eV per atom and volumes by 2% on average. Its competing phases and elements may have used any of our builds. Put on one zero, their energies agreed within 0.13 meV per atom in nine of ten, but about one magnetic run in fifty ended in another state."}, "notes": ["A learned potential took the relaxation's first steps, and DFT finished it. No distortion of lower symmetry was looked for, except any that an order of spins or orbitals brings, so the crystal may be unstable against one.", "The values with spin–orbit coupling rest on a further run, with no atom moved and the spins started along c. All the others leave it out. In our tests on four compounds of Pb, formation energies lay 0.12 eV per atom below measured enthalpies on average without the coupling, and 0.03 below with it.", "The hull is built from a list of measured and predicted phases of these elements, in the same method. Most of those were relaxed by a learned potential and then loosely by DFT, which in a few left the potential's cell as it was.", "The energies of the metals with a U, and of O₂, F₂ and Cl₂, each have a shift that is fitted to measured formation enthalpies.", "A label such as Cl1 counts that element's sites, in the structure's order.", "The formation energy is relative to rhombohedral Bi, Mn's fitted energy and Cl₂'s fitted energy.", "Our list of phases has no other structure of this formula, so none was compared.", "In our tests on five chlorides and bromides, the gap in r²SCAN with a U was up to 1.5 eV too narrow.", "With spin–orbit coupling a gap in r²SCAN+U+rVV10 is usually too narrow, so it needn't be nearer the real one than the gap without.", "r²SCAN+U+rVV10 can choose the wrong magnetic order, or give one to a crystal that really has none."], "caution": "Some of these results are doubtful; see the notes after them.", "values": {"formation_energy_eV_per_atom": -1.264, "energy_above_hull_meV_per_atom": 15, "band_gap_eV": 2.78, "gap_is_direct": false, "least_direct_gap_eV": 2.82, "density_g_per_cm3": 4.53, "volume_Å3_per_atom": 25.21, "magnetic_order": "ferromagnetic", "kind_of_order_is_decided_in_this_method": false, "net_moment_μB_per_formula_unit": 5.0, "formation_energy_with_spin_orbit_eV_per_atom": -1.182, "band_gap_with_spin_orbit_eV": 1.98, "dimensions_of_bonding": 2, "is_polar": false, "nearest_neighbours_Å": {"Mn–Cl": 2.52, "Bi–Cl": 2.69}, "neighbours": {"Bi": "8 Cl at 2.69 to 2.93 Å", "Mn": "6 Cl (2 at 2.52 and 4 at 2.57 Å) [MnCl₆ octahedron, angles 81 to 99°]", "Cl1": "2 Bi at 2.69 Å (93° apart)", "Cl2": "1 Mn at 2.52 Å and 2 Bi at 2.93 Å", "Cl3": "3 Bi (2 at 2.89 and 1 at 2.92 Å)", "Cl4": "2 Mn at 2.57 Å (99° apart) and 1 Bi at 2.90 Å"}, "shortest_distances_of_other_pairs_Å": {"Bi–Bi": 3.89, "Mn–Mn": 3.89}, "lowest_mixture_of_other_formulas": [{"formula": "BiCl3", "space_group": "Cmc2_1", "share_of_atoms": 0.727, "formation_energy_eV_per_atom": -1.146, "structure_is_from": "our own calculations"}, {"formula": "MnCl2", "space_group": "R-3m", "share_of_atoms": 0.273, "formation_energy_eV_per_atom": -1.635, "structure_is_from": "the Materials Project"}], "energy_above_that_mixture_meV_per_atom": 15}, "structure": {"cell": {"a": 19.57, "b": 3.89, "c": 7.309, "beta": 94.72}, "sites": [["Bi", "4i", 0.3447, 0, 0.6703], ["Mn", "2a", 0, 0, 0], ["Cl", "4i", 0.1029, 0, 0.5301], ["Cl", "4i", 0.129, 0, 0.0319], ["Cl", "4i", 0.2642, 0, 0.3157], ["Cl", "4i", 0.5087, 0, 0.2296]], "relaxed_in": "r²SCAN+U+rVV10 (U = 1.7 eV on Mn)", "before_relaxation": {"source": "a calculated one from the Alexandria database", "space_group": "C2/m", "cell": {"a": 18.985, "b": 3.757, "c": 9.62, "beta": 92.42}, "sites": [["Bi", "4i", 0.3486, 0, 0.7338], ["Mn", "2a", 0, 0, 0], ["Cl", "4i", 0.097, 0, 0.4383], ["Cl", "4i", 0.1347, 0, 0.0388], ["Cl", "4i", 0.2588, 0, 0.3036], ["Cl", "4i", 0.499, 0, 0.1776]]}}, "notes_on_the_results": {"notes": ["Another state ties with parallel spins, which are shown by convention.", "The crystal's relaxation moved far from the starting structure.", "Through its 8 Cl, Bi shares faces with 2 Bi, and edges with 2 Bi and 2 Mn. Through its 6 Cl, Mn shares edges with 4 Bi and 2 Mn.", "The strongest bonds, judged by their lengths, form layers, and the shortest contact between those is Cl–Cl at 3.50 Å.", "The magnetic order is undecided, since the lowest states are too close to rank with confidence.", "Occupations of the d shells' natural orbitals, out of 1 for each spin, with U = 1.7 eV on Mn: Mn, majority 1.00 × 4, 0.99 and minority 0.10, 0.09, 0.02 × 3.", "The band gap is indirect, from a point near k = (1, 0.42, 0) to the zone-boundary point k = (1, 0, −0.5). Both edges of the gap belong to the majority spin. The least direct gap within one spin lies at the zone-boundary point k = (1, 0, −0.5). Here k is in the reciprocal axes of the conventional cell."]}, "run_times": {"relaxation_and_ground_state": ["The learned potential PET-OMat, first guess at the structure, which DFT may not use (11 atoms): 10 s on 4 vCPUs (AMD EPYC).", "r²SCAN+U+rVV10 single point, 9 runs (spin-polarised): from 12 s (11 atoms, 25 k-points, light settings) to 24 s (11 atoms, 40 k-points, light settings) on 4 vCPUs (Intel Xeon), summing to 2.5 min.", "r²SCAN+U+rVV10 single point, 10 runs (spin-polarised, light settings): from 6 s (11 atoms, 60 k-points) to 31 s (44 atoms, 10 k-points) on 16 vCPUs, summing to 2.2 min.", "r²SCAN+U+rVV10 relaxation, 4 runs (spin-polarised): from 7 s (11 atoms, 36 k-points, 2 steps) to 31 s (22 atoms, 72 k-points, 2 steps) on 16 vCPUs (Intel Xeon), summing to 84 s.", "r²SCAN+U+rVV10 single point with band energies, 4 runs (11 atoms, spin-polarised): from 8 s (25 k-points, bands at 15 k-points) to 36 s (144 k-points, bands at 101 k-points) on 16 vCPUs (Intel Xeon), summing to 75 s.", "r²SCAN+U+rVV10+SOC single point with band energies, 2 runs (11 atoms, 25 k-points): 12 s (bands at 15 k-points) and 22 s (with a search for the band edges over many further k-points) on 16 vCPUs.", "Together these used 98 vCPU-minutes."]}}